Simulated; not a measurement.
{"formula": "YTaO4", "space_group": "I4_1/a", "property": "point defect", "of": {"defect": "Ti on Ta's site"}, "method": {"name": "r²SCAN supercell at one k-point, searched from several starting structures in PBEsol, relaxed in VASP, given its energies by single points in our DFT code, corrected for its size, and set against HSE06's band edges", "program": "VASP 6.6.1 for the supercells' structures, with our DFT code for their energies, our DFT code for the band edges and the permittivity, and pydefect 0.10.1 for the correction", "known_error": "Twenty-four acceptors' levels were 0.26 eV from measured ones on average, and mostly too deep; formation energies were 0.5 eV off for Schottky and Frenkel pairs, nearly all in halides, and a like calculation of neutral oxygen vacancies was 0.8 eV off. All those tests but the oxygen vacancies' had VASP's energies for the supercells, and not our DFT code's. The cells weren't relaxed again in our DFT code, which would usually change the energies only slightly."}, "notes": ["Charges from +1 to −2 were calculated, in a supercell of 60 atoms whose images lie 9.9 Å apart. There, at one mean-value k-point, away from Γ, VASP relaxed twelve defect structures with PBEsol, and then, with r²SCAN, the best at each charge that the defect held. A relaxation stops, often at its first step in the second functional, once it is predicted to gain under 4 meV more in the first or 8 meV in the second, and that gain is counted. One that runs out of steps may have up to 50 meV left. The size correction (after Kumagai and Oba) uses a static permittivity of 15 to 21 by axis.", "Where Ti has a partly filled d or f shell, its levels are less sure, since r²SCAN misplaces such a shell.", "The remaining notes are on the crystal's structure and ground state.", "In a wide-gap oxide of Ti, V, Nb, Ta, Mo or W, the gap in r²SCAN is typically 0 to 15% below the measured edge of absorption, by our tests."], "caution": "The crystal's structure or ground state is in some doubt; see the notes after the results.", "structure": {"origin_choice": 2, "cell": {"a": 5.198, "c": 10.96}, "sites": [["Y", "4a", 0, 0.25, 0.125], ["Ta", "4b", 0, 0.25, 0.625], ["O", "16f", 0.1793, 0.0015, 0.7156]], "relaxed_in": "r²SCAN", "starting_structure": "a guess, made by putting other elements into another crystal's structure, and relaxing or resizing it with learned potentials"}, "values": {"host_band_gap_eV": 6.06, "stable_charges": null, "transition_levels": [{"charges": "+1/-1", "above_valence_band_eV": null, "below_conduction_band_eV": null}, {"charges": "-1/-2", "above_valence_band_eV": 5.37, "below_conduction_band_eV": 0.69}], "formation_energy_with_fermi_level_at_valence_band_top_eV": {"+1": null, "-1": 2.71, "-2": 8.08}, "formation_energy_with_fermi_level_in_mid_gap_eV": -0.32, "growth_for_these_energies": {"favours_the_defect": "most", "chemical_potentials_from_elements_at_0_K_eV": {"Ti": -7.9, "Ta": -8.58}, "in_equilibrium_with": ["O₂ gas at 1000 K and 1 bar", "solid Y₂Ti₂O₇ from the Materials Project"]}, "unpaired_electrons": {"+1": null, "-1": 0, "-2": 1}}, "ground_state": {"method": "r²SCAN", "program": "our DFT code", "energy_above_hull_meV_per_atom": 15, "magnetic_order": "none"}, "notes_on_the_results": {"notes": ["Aligned by the mean electrostatic potential, HSE06's valence-band top lies 0.71 eV below r²SCAN's, and its conduction-band bottom 0.40 eV above r²SCAN's, whose gap is 4.94 eV with the supercell's settings. These values leave out spin–orbit coupling, which narrows the ground state's gap by 0.02 eV. Unless it is said below, a deep level stays put while those edges move, so its depth changes by that edge's shift.", "The formation energies and levels are from single points in our DFT code with r²SCAN, at the same k-point, on the structures that VASP relaxed: the perfect cell's and the defect's at charges of +1, 0, −1 and −2, and also as the trapped hole distorts it. The elements' energies are our DFT code's too, as the chemical potentials are. The structures, the spins, the orbitals that decide which states count and the relaxation that follows a capture are VASP's. So are r²SCAN's own gap and band edges above, and the energy by which the perfect crystal traps a carrier, which therefore compares only roughly with the energies here.", "At a charge of −1, it has 4 O at 1.86 Å, where Ta had 4 O at 1.88 Å. At a charge of −2, with one unpaired electron and 94% of the atoms' spin on one Ti, it has 4 O at 1.98 Å, where Ta had 4 O at 1.88 Å. At a charge of +1, it has 5 O at 1.80 to 2.18 Å, where Ta had 4 O at 1.88 Å, and lies 0.5 Å off the site, and one O atom has moved 1.0 Å off its site, and two O have formed a bond of 1.49 Å.", "The following capture's numbers are only for information, and aren't settled, since one of its two states is never stable. At a charge of 0 the defect can capture an electron from the conduction-band bottom, which frees 4.97 eV. The atoms then move, by 3.3 amu^½ Å in mass-weighted distance, and give 1.36 eV to phonons, so the emission peaks at 3.61 eV. Of that relaxation, 0.43 eV is the correction for the cell's size, mostly for the ions' polarisation beyond it. The motion and its forces are only those within the cell. By the forces that set off that motion, the phonons' mean energy is 51 meV, and so the Huang–Rhys factor is 27. That makes the band 0.62 eV wide at half its height in the cold, and 0.71 eV at 300 K. The two states' parabolas cross 2.4 eV up, which is the classical barrier to capture without light. Any error in HSE06's gap passes into these energies. This capture is at the level (0/−1), 1.09 eV above the valence-band top and 4.97 eV below the conduction-band bottom. That isn't among the levels above, since the state at a charge of 0 misses being stable by 0.01 eV where it comes nearest. In that state the hole traps itself. 70% of its orbital is on one O, with 7% on another O nearby. The first O's bond to Ti, of 1.85 Å, lengthens by 0.14 Å, its 2 bonds to Y, of 2.32 to 2.37 Å, lengthen by 0.09 Å, and its bond to Ta, of 2.71 Å, lengthens by 0.29 Å. The O moves 0.20 Å relative to those neighbours. Stiff modes rule the phonons' mean energy, so the Huang–Rhys factor is a lower bound. This isn't the light of a transition within Ti's own d or f shells, which wasn't calculated. The electron is taken from its band's edge, though by this method it first traps itself in this crystal, by 0.72 eV, which would lower the zero-phonon line by as much. In our tests in GaN, this method's emission peaks were 0.15 to 0.9 eV too low.", "With the Fermi level at the valence-band top, the formation energy is 1.62 eV at a charge of 0. By these runs that charge is never stable.", "O₂ is taken as no richer than at 1000 K and 1 bar, and all else is at 0 K. With the Fermi level less than 3.35 eV below the conduction-band bottom its energy is below zero, so it would form until it had pushed the Fermi level back.", "By this method, the last electron at a charge of −2 is bound hardly more deeply, if at all, than one that traps itself in the perfect crystal, which gains 0.72 eV with its self-interaction avoided. So it may belong or pass to the host, and that charge may not be stable. This Ti has no valence electron left to give once the defect's charge is −1, so at +1 the further holes are on the host's atoms. Only the nearest neighbours are listed, so longer bonds may be left out. In such a compound of Ta, HSE06's gap may be too wide as well as too narrow, and the levels' depths err with it. The edges' error also passes into the formation energies of charged states, and of those with a shallow or localised carrier.", "With two or more holes, this defect may have a lower structure than the search found, since two O atoms can then bond, and not every pair was tried. So the values that this is likeliest to change aren't given, and the others are for the structures that were found.", "The remaining notes are on the crystal's structure and ground state.", "The crystal lies 15 meV per atom above another structure of this formula, a measured one (COD 1535553) in space group P2/c."]}, "run_times": {"this_property": ["Our DFT code, r²SCAN single point (12 atoms, 75 k-points): 7 s on 4 vCPUs (Intel Xeon).", "Our DFT code, HSE06 single point with band energies (12 atoms, 32 k-points, bands at 4 k-points): 28 s on 16 vCPUs (Intel Xeon).", "Our DFT code, r²SCAN single point with band energies (12 atoms, 128 k-points, bands at 4 k-points): 9 s on 4 vCPUs (Intel Xeon).", "Our DFT code, r²SCAN DFPT Γ-point phonons, permittivity and Born charges with their ground state (12 atoms, 75 k-points, further k-points of its own for the field's response): 15 s on 16 vCPUs (AMD EPYC).", "pydefect, finite-size charge corrections, 18 runs: 2 to 4 s each on 4 vCPUs, summing to 40 s.", "Our DFT code, r²SCAN single point, 6 runs (60 atoms, 1 k-point): from 18 s to 67 s (spin-polarised, charged cell) on 4 vCPUs (Intel Xeon), summing to 3.4 min.", "Our DFT code, r²SCAN single point with band energies (12 atoms, 128 k-points, bands at 15 k-points): 12 s on 4 vCPUs (Intel Xeon).", "Its runs, timed or not, include those on the perfect crystal, and any on an element, but not those behind its hull of competing phases."]}}